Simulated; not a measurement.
{"material": "amorphous SiO₂/largely crystalline HfO₂ with an oxide layer of 75% Mg and 25% Y", "family": "dipole layers between amorphous silica and largely crystalline hafnia", "design": {"dopant": "Mg", "codopant": "Y", "share": 25}, "added_cations_1e14_per_cm2": {"Mg": 5.44, "Y": 1.81}, "method": "Learned potentials made this structure. NEP89 quenched the two films, and PET-MAD relaxed them, and then, with every mass set to 25 u, melted the middle of the stack at 5000 K, held it at 3200 K for 4.5 ps, cooled it to 1400 K in 9 ps and then to 100 K, and relaxed it. r²SCAN at 500 eV (PAW, Γ point, dipole correction) then relaxed it for up to 12 steps, towards 0.12 eV/Å. Atoms tagged 0 stayed where the potentials put them, and those tagged 2 moved as one body. The undoped stacks' and crystalline oxides' values were calculated beforehand in the DFT code, with the same PAW files. A threshold shift is the vacuum step of a blank, which is the same stack with a layer of HfO₂, less this stack's.", "check_against_measurements": "This method missed its check: for six elements, differences between mean shifts were 0.32 V off, where 0.25 was allowed and predicting no change gives 0.44. That supports a large change's direction, and not its size. The other quantities are unchecked. Measured with Y alone, in other stacks: −0.14 V for 0.1 nm of its oxide, and −0.22 V for 0.7 nm (Zheng et al., IEEE Transactions on Electron Devices, 2022).", "limits": "There is no silicon channel, gate metal or fixed charge, and the layer was put at the interface by hand. The potentials have no explicit long-range electrostatics. PET-MAD's energies favour large dipoles more than r²SCAN's do, so it probably exaggerates differences between layers. The slab's free faces can set its gap. The melt's height is fixed by an assumed volume for each oxide, which the added thickness mostly repeats.", "note": "This is one small glass. Its step scatters from glass to glass by 0.6 to 1.2 V, depending on the layer, so only the mean of many is a prediction. A state's shares are as the DFT code divides it among the atoms, and another division would give other shares.", "zero_of_the_shifts": "The blank only adds HfO₂ to HfO₂, which should shift nothing, yet its vacuum step lies 0.26 ± 0.05 V from that of the stack with no layer, for an unknown cause. So the zero of these shifts is unsure by about that much, and those from the blank were mostly more negative than the measured ones.", "threshold_shift_of_all_cells_V": {"mean": -0.3, "standard_error": 0.068, "cells": 128, "mean_from_the_stack_with_no_layer": -0.035}, "r2SCAN": {"vacuum_step_hafnia_less_silica_eV": -2.688, "slab_gap_eV": 2.175, "highest_filled_state_shares": {"O": 0.93, "Si": 0.07, "Hf": 0.0, "Y": 0.0, "Mg": 0.0}, "lowest_empty_state_shares": {"O": 0.48, "Si": 0.02, "Hf": 0.38, "Y": 0.09, "Mg": 0.03}, "threshold_shift_V": 1.634, "largest_force_left_eV_per_angstrom": 0.065, "dopants": {"Mg": {"effective_coordination_number": 4.43, "oxygen_bond_angstrom": 2.034, "share_of_its_oxygens_on_Si": 0.46, "share_of_its_oxygens_on_Hf": 0.69}, "Y": {"effective_coordination_number": 4.46, "oxygen_bond_angstrom": 2.204, "share_of_its_oxygens_on_Si": 0.8, "share_of_its_oxygens_on_Hf": 0.3}}, "Si_O_Si_bridges": 40, "oxygens_on_one_Si": 16, "O_O_bonds": 0}, "structure_from_the_learned_potentials": {"cell_angstrom": [10.5, 10.5, 28.0], "elements": "O Si O O O Si Si Si Si O O Si O O Si O O Si O O O Si O O O O O Si Si Si O O O O O Si O Si O Si O O O Si Si O O O Si Si O O Si O Si O O O O O O Si O O Si O O O O O O Si Hf O O Hf O Hf O Hf O O Hf O Hf O O O O O Hf Hf Hf O O Hf O O O Hf O Hf O Hf O O O O Hf Hf Hf Hf O Hf O O O Hf O O O O O Hf O Hf O O O O Hf O O O O Hf O O O O O Hf O O Y O Mg O Mg Mg O O O O O O Y Mg O Mg Mg", "tags": "00010110100001111010110111100011010001011100000110011110100001100101011122221121112222111111222122112222111122111222211221212211111221112122221111111111111111111", "positions_angstrom": [[9.705, 2.914, 5.135], [5.353, 4.503, 6.546], [2.316, 9.972, 5.66], [6.211, 3.823, 10.56], [0.91, 6.389, 7.476], [8.838, 6.248, 12.516], [4.918, 9.922, 11.57], [0.956, 6.766, 5.877], [3.44, 7.553, 12.534], [6.154, 0.969, 7.742], [7.594, 1.298, 5.574], [10.492, 2.656, 8.286], [0.578, 3.699, 7.19], [8.63, 10.031, 12.052], [2.364, 1.313, 9.734], [9.428, 6.216, 14.01], [10.158, 9.41, 10.034], [9.18, 1.547, 5.912], [5.795, 8.73, 8.391], [6.654, 5.392, 6.167], [0.837, 4.301, 11.901], [1.087, 9.196, 9.269], [1.204, 1.643, 8.664], [2.177, 10.188, 9.966], [7.229, 5.996, 12.721], [5.439, 10.499, 10.176], [8.988, 4.976, 11.467], [7.882, 5.614, 7.172], [3.874, 9.891, 6.197], [2.011, 6.292, 8.662], [4.16, 8.444, 11.368], [6.245, 6.358, 9.758], [5.508, 2.968, 6.029], [2.24, 6.621, 12.009], [10.183, 0.298, 5.562], [0.75, 9.684, 6.126], [4.953, 0.424, 5.494], [6.85, 7.749, 8.896], [9.308, 1.839, 7.51], [2.216, 5.06, 11.518], [7.664, 8.341, 10.233], [2.056, 2.101, 11.085], [0.666, 5.363, 5.054], [6.073, 1.426, 6.176], [3.725, 6.947, 6.359], [9.153, 5.271, 6.328], [5.13, 4.514, 8.167], [2.251, 5.161, 9.842], [9.999, 3.693, 11.226], [10.303, 4.247, 5.869], [4.221, 5.457, 5.902], [10.041, 3.383, 9.657], [9.014, 8.861, 10.972], [0.504, 8.922, 14.369], [6.299, 4.741, 9.275], [3.804, 10.355, 7.761], [0.97, 1.216, 13.709], [2.442, 7.147, 5.423], [4.506, 8.368, 6.122], [0.769, 9.697, 7.759], [0.193, 8.203, 5.66], [7.507, 9.826, 13.218], [4.806, 1.086, 15.851], [7.91, 7.113, 7.823], [4.909, 0.551, 8.711], [4.69, 6.564, 12.99], [7.689, 4.542, 8.394], [3.878, 1.724, 9.274], [3.37, 6.848, 7.955], [1.519, 7.652, 9.5], [9.457, 7.544, 11.804], [0.73, 0.02, 14.767], [0.884, 6.616, 22.508], [0.876, 2.614, 20.94], [0.884, 5.139, 21.124], [4.382, 1.362, 22.52], [6.462, 6.828, 18.303], [2.366, 8.233, 15.634], [2.634, 5.465, 22.94], [1.02, 2.377, 18.8], [7.292, 0.796, 13.894], [2.672, 1.381, 18.337], [6.132, 4.025, 21.414], [6.134, 0.214, 22.946], [0.88, 1.359, 22.52], [7.88, 10.392, 21.126], [6.119, 9.162, 19.261], [5.32, 3.304, 13.987], [3.268, 4.325, 12.564], [2.613, 8.772, 19.262], [6.377, 1.957, 15.303], [2.672, 4.877, 17.445], [7.883, 6.615, 22.511], [4.379, 7.863, 20.932], [0.882, 10.394, 21.118], [8.018, 2.698, 18.713], [2.631, 2.656, 22.894], [7.877, 2.615, 20.934], [6.192, 9.243, 12.432], [9.434, 7.989, 15.386], [6.135, 7.905, 22.888], [7.882, 1.364, 22.518], [4.383, 10.39, 21.131], [2.632, 4.023, 21.418], [9.68, 3.834, 19.334], [2.984, 5.939, 15.572], [0.894, 3.744, 17.237], [6.064, 5.426, 15.607], [6.132, 9.277, 21.416], [9.631, 9.28, 21.404], [4.493, 7.99, 18.741], [4.48, 5.129, 14.361], [9.673, 9.256, 19.293], [4.383, 6.61, 22.515], [2.626, 7.908, 22.885], [9.625, 2.659, 22.896], [7.878, 7.865, 20.925], [0.731, 8.012, 18.83], [9.14, 6.258, 16.377], [9.633, 5.47, 22.938], [4.382, 5.139, 21.125], [2.577, 3.84, 19.278], [9.633, 7.91, 22.875], [5.917, 5.036, 17.625], [4.379, 2.611, 20.935], [2.631, 9.276, 21.41], [3.08, 8.401, 13.824], [1.283, 6.149, 18.195], [0.656, 8.204, 16.78], [7.942, 4.304, 17.465], [9.926, 5.229, 17.855], [9.634, 0.215, 22.936], [6.132, 5.464, 22.939], [8.04, 3.273, 14.535], [3.833, 8.717, 16.932], [7.916, 8.133, 18.764], [2.628, 0.213, 22.939], [6.097, 3.584, 19.17], [7.882, 5.142, 21.123], [0.884, 7.864, 20.922], [6.129, 2.656, 22.889], [9.63, 4.027, 21.419], [8.404, 8.888, 16.965], [9.452, 6.754, 19.022], [7.182, 3.638, 12.408], [9.208, 2.582, 12.084], [4.194, 2.655, 18.92], [4.205, 0.483, 12.49], [8.071, 5.109, 15.2], [3.466, 0.284, 16.915], [7.963, 8.701, 14.25], [2.049, 10.317, 15.707], [4.113, 6.078, 18.278], [9.823, 0.503, 15.429], [7.371, 1.61, 17.113], [4.356, 3.768, 17.071], [2.91, 2.056, 12.936], [9.384, 1.837, 13.9], [9.727, 1.476, 18.43], [6.108, 7.216, 11.64], [8.922, 0.278, 17.11]]}, "structure_after_r2SCAN": {"cell_angstrom": [10.5, 10.5, 28.0], "elements": "O Si O O O Si Si Si Si O O Si O O Si O O Si O O O Si O O O O O Si Si Si O O O O O Si O Si O Si O O O Si Si O O O Si Si O O Si O Si O O O O O O Si O O Si O O O O O O Si Hf O O Hf O Hf O Hf O O Hf O Hf O O O O O Hf Hf Hf O O Hf O O O Hf O Hf O Hf O O O O Hf Hf Hf Hf O Hf O O O Hf O O O O O Hf O Hf O O O O Hf O O O O Hf O O O O O Hf O O Y O Mg O Mg Mg O O O O O O Y Mg O Mg Mg", "tags": "00010110100001111010110111100011010001011100000110011110100001100101011122221121112222111111222122112222111122111222211221212211111221112122221111111111111111111", "positions_angstrom": [[9.705, 2.914, 5.135], [5.353, 4.503, 6.546], [2.316, 9.972, 5.66], [6.165, 3.857, 10.556], [0.91, 6.389, 7.476], [8.861, 6.284, 12.479], [4.885, 9.952, 11.525], [0.956, 6.766, 5.877], [3.425, 7.605, 12.436], [6.154, 0.969, 7.742], [7.594, 1.298, 5.574], [10.492, 2.656, 8.286], [0.578, 3.699, 7.19], [8.59, 10.063, 11.995], [2.359, 1.322, 9.733], [9.47, 6.252, 13.968], [10.144, 9.425, 10.002], [9.18, 1.547, 5.912], [5.793, 8.75, 8.401], [6.654, 5.392, 6.167], [0.808, 4.345, 11.898], [1.086, 9.202, 9.264], [1.204, 1.643, 8.664], [2.16, 10.2, 9.987], [7.249, 6.045, 12.717], [5.475, 10.552, 10.175], [8.979, 5.019, 11.421], [7.882, 5.614, 7.172], [3.874, 9.891, 6.197], [2.011, 6.292, 8.662], [4.135, 8.485, 11.267], [6.232, 6.367, 9.734], [5.508, 2.968, 6.029], [2.214, 6.654, 11.978], [10.183, 0.298, 5.562], [0.75, 9.684, 6.126], [4.953, 0.424, 5.494], [6.843, 7.755, 8.878], [9.308, 1.839, 7.51], [2.182, 5.092, 11.496], [7.648, 8.317, 10.243], [2.044, 2.15, 11.063], [0.666, 5.363, 5.054], [6.073, 1.426, 6.176], [3.725, 6.947, 6.359], [9.153, 5.271, 6.328], [5.13, 4.514, 8.167], [2.244, 5.159, 9.834], [9.987, 3.729, 11.198], [10.303, 4.247, 5.869], [4.221, 5.457, 5.902], [10.04, 3.416, 9.636], [9.003, 8.881, 10.94], [0.48, 8.995, 14.229], [6.294, 4.756, 9.261], [3.804, 10.355, 7.761], [0.926, 1.311, 13.651], [2.442, 7.147, 5.423], [4.506, 8.368, 6.122], [0.769, 9.697, 7.759], [0.193, 8.203, 5.66], [7.46, 9.878, 13.149], [4.737, 1.19, 15.752], [7.91, 7.113, 7.823], [4.909, 0.551, 8.711], [4.678, 6.613, 12.892], [7.689, 4.542, 8.394], [3.871, 1.721, 9.274], [3.37, 6.848, 7.955], [1.519, 7.657, 9.5], [9.482, 7.586, 11.787], [0.694, 0.078, 14.663], [0.828, 6.742, 22.362], [0.819, 2.74, 20.794], [0.827, 5.266, 20.978], [4.325, 1.488, 22.375], [6.385, 6.93, 18.201], [2.346, 8.289, 15.499], [2.577, 5.592, 22.795], [0.952, 2.513, 18.656], [7.24, 0.847, 13.82], [2.586, 1.496, 18.2], [6.075, 4.152, 21.268], [6.077, 0.34, 22.801], [0.824, 1.485, 22.374], [7.823, 10.519, 20.98], [6.075, 9.276, 19.121], [5.3, 3.366, 13.897], [3.235, 4.373, 12.553], [2.561, 8.901, 19.123], [6.326, 2.024, 15.204], [2.603, 5.001, 17.306], [7.826, 6.741, 22.365], [4.322, 7.989, 20.787], [0.825, 10.52, 20.973], [7.953, 2.821, 18.576], [2.574, 2.782, 22.749], [7.821, 2.742, 20.789], [6.14, 9.274, 12.401], [9.402, 8.086, 15.279], [6.078, 8.031, 22.742], [7.825, 1.49, 22.373], [4.326, 10.517, 20.986], [2.575, 4.15, 21.273], [9.625, 3.963, 19.194], [2.922, 6.04, 15.443], [0.831, 3.873, 17.086], [5.994, 5.52, 15.499], [6.075, 9.403, 21.27], [9.574, 9.406, 21.259], [4.454, 8.096, 18.599], [4.422, 5.182, 14.246], [9.62, 9.375, 19.145], [4.326, 6.736, 22.37], [2.569, 8.034, 22.74], [9.568, 2.786, 22.751], [7.821, 7.991, 20.78], [0.684, 8.132, 18.688], [8.99, 6.401, 16.311], [9.576, 5.597, 22.792], [4.325, 5.265, 20.979], [2.515, 3.966, 19.141], [9.576, 8.037, 22.73], [5.846, 5.148, 17.495], [4.322, 2.738, 20.79], [2.574, 9.403, 21.265], [3.081, 8.48, 13.712], [1.224, 6.261, 18.077], [0.618, 8.274, 16.643], [7.876, 4.405, 17.337], [9.862, 5.356, 17.723], [9.577, 0.342, 22.79], [6.076, 5.59, 22.793], [8.0, 3.338, 14.506], [3.8, 8.8, 16.805], [7.864, 8.218, 18.612], [2.571, 0.34, 22.794], [6.035, 3.71, 19.044], [7.825, 5.269, 20.977], [0.828, 7.991, 20.776], [6.072, 2.783, 22.744], [9.574, 4.154, 21.274], [8.347, 8.994, 16.847], [9.412, 6.867, 18.914], [7.175, 3.684, 12.353], [9.182, 2.629, 12.054], [4.118, 2.77, 18.77], [4.158, 0.497, 12.455], [7.99, 5.212, 15.094], [3.405, 0.364, 16.807], [7.912, 8.747, 14.174], [2.012, 10.38, 15.598], [4.05, 6.188, 18.138], [9.782, 0.529, 15.342], [7.301, 1.688, 17.029], [4.28, 3.874, 16.943], [2.898, 2.086, 12.906], [9.366, 1.927, 13.87], [9.673, 1.611, 18.305], [6.135, 7.257, 11.593], [8.868, 0.375, 17.024]]}, "run_times": ["melt and quench of 2 cells with the learned potential PET-MAD, 64 runs (161 atoms): 2,203 to 5,291 s each on 4 vCPUs (AMD EPYC, Intel Xeon).", "r²SCAN relaxation, 128 runs (161 atoms): 107 to 1,640 s each on 16 vCPUs (AMD EPYC, Intel Xeon).", "HSE06 single point, 4 runs (161 atoms): 355 to 599 s each on 16 vCPUs (AMD EPYC)."]}